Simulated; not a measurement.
{"formula": "Cu3Al", "space_group": "Pmmn", "property": "surface energy and work function", "of": {"face": "(0 1 0)", "termination": "half a plane of CuAl, with 2 Cu at 1.28 Å beneath it as cut"}, "method": {"name": "r²SCAN on a slab", "program": "dft", "known_error": "In our r²SCAN tests, work functions were 0.2 eV too low on average and up to 0.7 (37 faces of 16 crystals), and five elements' mean surface energies within 21% of measurement; compounds' are untested."}, "notes": ["The surface stress is rough: in our test on one face of a metal, it went from 0.8 to 1.9 N/m with the mesh and the thickness.", "The cut leaves half of one plane on each side, and a face that ends in a whole plane can have very different values.", "The cut breaks 31.9 Cu–Al (2.56 to 2.59 Å) and 31.9 Cu–Cu (2.55 to 2.60 Å) bonds per nm², for the two new faces together.", "The slab is bare and stoichiometric. A learned potential (PET-OMat) chose its cut and starting positions, from which r²SCAN relaxed it. A reconstruction may have been missed, and no other thickness was tried."], "structure": {"origin_choice": 2, "cell": {"a": 4.189, "b": 5.12, "c": 4.492}, "sites": [["Cu", "2a", 0.25, 0.25, 0.1663], ["Cu", "4e", 0.25, 0.0009, 0.6629], ["Al", "2b", 0.25, 0.75, 0.1635]], "relaxed_in": "r²SCAN", "starting_structure": "a calculated one from the Materials Project", "slab": {"atoms": 48, "thickness_A": 15.4, "surface_cell": {"a": 4.19, "b": 8.98, "gamma": 90.0}}}, "values": {"surface_energy_J_per_m2": 1.72, "work_function_eV": 4.55, "tensile_surface_stress_averaged_over_directions_N_per_m": 1.8, "outer_atoms_move_out_from_slab_middle_A": {"Al": -0.1, "Cu": -0.09}}, "ground_state": {"method": "r²SCAN", "program": "dft", "energy_above_hull_meV_per_atom": 0, "magnetic_order": "none"}, "notes_on_the_results": {"notes": ["Another cut of this face gives 1.77 J/m², as the mean of its two sides.", "Another cut of this face gives 1.72 J/m²."]}, "run_times": {"this_property": ["The learned potential PET-OMat, first guess at the structure, which DFT may not use (8 atoms): 12 s on 4 vCPUs (AMD EPYC).", "The learned potential PET-OMat, screening and relaxations of candidate slabs, 3 runs (at most 112 atoms): from 24 s (1 face) to 87 s (12 faces) on 16 vCPUs (AMD EPYC), summing to 2.6 min.", "r²SCAN relaxation in a fixed cell, 6 runs (cell with vacuum, 4 steps): from 55 s (24 atoms, 72 k-points) to 11 min (48 atoms, 45 k-points) on 16 vCPUs (AMD EPYC), summing to 21 min.", "r²SCAN single point, 10 runs: from 8 s (8 atoms, 2,145 k-points) to 4.1 min (48 atoms, 91 k-points, cell with vacuum) on 16 vCPUs, summing to 10 min.", "Together these used 9.2 vCPU-hours.", "These runs were for 6 cuts of its faces together."]}}